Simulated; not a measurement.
{"formula": "Fe2Sb", "space_group": "I4/mmm", "property": "Bader charges", "method": {"name": "r²SCAN, with Bader's analysis of the density", "program": "our DFT code", "known_error": "In our tests on over 100 crystals, our DFT code's and VASP's mean charges of an element differed by 0.01 e in the median, and by about 0.3 e at most, in perchlorates, where our DFT code's match a calculation with all the electrons."}, "notes": ["Sites are numbered by element in the order of the structure's list, and are given only where an element's atoms differ by 0.05 e or more.", "A Bader charge is not an oxidation state: in a salt it's usually smaller, and in an alloy it also counts how the atoms share the space.", "Our own script averages the atoms' charges, and gives any maximum of the density on a bond between two like atoms of a non-metal or metalloid to those atoms.", "Electrons between the atoms, as in an electride, count as an atom's unless the density has a maximum there.", "The values leave out spin–orbit coupling.", "The remaining notes are on the crystal's structure and ground state.", "r²SCAN puts the magnetic metals Cr, Fe and Co too low in energy beside many of their compounds, so one that has been made can seem unstable, most of all where that element is among its competing phases.", "r²SCAN can give a metal moments that are too large, or that the real one lacks, and can choose the wrong order."], "caution": "The crystal's structure or ground state is in some doubt; see the notes after the results.", "values": {"mean_charges_e": {"Fe": 0.19, "Sb": -0.38}, "charges_of_unlike_sites_e": {"Fe1": 0.12, "Fe2": 0.26}, "mean_basin_volumes_Å3": {"Fe": 12.3, "Sb": 24.6}}, "structure": {"cell": {"a": 4.033, "c": 12.096}, "sites": [["Fe", "4c", 0, 0.5, 0], ["Fe", "4e", 0, 0, 0.1191], ["Sb", "4e", 0, 0, 0.3482]], "relaxed_in": "r²SCAN", "starting_structure": "a calculated one from the Alexandria database"}, "ground_state": {"method": "r²SCAN", "program": "our DFT code", "energy_above_hull_meV_per_atom": 31, "magnetic_order": "antiferromagnetic", "kind_of_order_is_decided_in_this_method": false}, "notes_on_the_results": {"notes": ["The remaining notes are on the crystal's structure and ground state.", "The magnetic order is undecided, since the lowest states are too close to rank with confidence."]}, "run_times": {"this_property": ["Our DFT code, r²SCAN single point with Bader charges (12 atoms, 432 k-points, spin-polarised): 36 s on 16 vCPUs (Intel Xeon)."]}}